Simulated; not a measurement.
{"formula": "NbB5O10", "space_group": "P2_1/c", "property": "relaxed structure and formation energy", "method": {"name": "r²SCAN", "program": "dft", "known_error": "On oxides and halides in our tests, it missed measured formation enthalpies by 0.07 eV per atom and volumes by 1% on average. Its competing phases and elements may have used any of our builds. Put on one zero, their energies agreed within 0.13 meV per atom in nine of ten, but about one magnetic run in fifty ended in another state."}, "notes": ["The hull is built from a list of measured and predicted phases of these elements, in the same method. Most of those were relaxed by a learned potential and then loosely by DFT, which in a few left the potential's cell as it was.", "In our tests the cohesive energies of 22 transition metals missed by 0.4 eV per atom on average, and a compound carries its elements' errors in proportion.", "A label such as B1 counts that element's sites, in the structure's order.", "The formation energy is relative to bcc Nb, α-rhombohedral B and O₂ molecules.", "Our list of phases has no other structure of this formula, so none was compared.", "The relaxed crystal is itself among the listed phases, one from the Materials Project.", "In a wide-gap oxide of Ti, V, Nb, Ta, Mo or W, the gap in r²SCAN is typically 0 to 15% below the measured edge of absorption, by our tests."], "caution": "Some of these results are doubtful; see the notes after them.", "values": {"formation_energy_eV_per_atom": -2.527, "energy_above_hull_meV_per_atom": 112, "cohesive_energy_eV_per_atom": 6.64, "band_gap_eV": 4.1, "gap_is_direct": true, "least_direct_gap_eV": 4.1, "density_g_per_cm3": 2.44, "volume_Å3_per_atom": 13.06, "magnetic_order": "none", "dimensions_of_bonding": 3, "is_polar": false, "nearest_neighbours_Å": {"B–O": 1.33, "Nb–O": 1.83}, "neighbours": {"Nb": "4 O (2 at 1.83, 1 at 1.84 and 1 at 1.85 Å) [NbO₄ tetrahedron]", "B1, B2, B3 and B5": "3 O at 1.33 to 1.41 Å", "B4": "4 O (1 at 1.46, 1 at 1.47 and 2 at 1.48 Å)", "O1, O4, O5 and O9": "1 B at 1.40 to 1.41 Å and 1 Nb at 1.83 to 1.85 Å (B–O–Nb 147 to 158°)", "O2, O3, O6, O7, O8 and O10": "2 B at 1.33 to 1.48 Å (115 to 121° apart)"}, "lowest_mixture_of_other_formulas": [{"formula": "B2O3", "space_group": "P3_121", "share_of_atoms": 0.625, "formation_energy_eV_per_atom": -2.544, "structure_is_from": "the Materials Project"}, {"formula": "NbBO4", "space_group": "I4_1/amd", "share_of_atoms": 0.375, "formation_energy_eV_per_atom": -2.798, "structure_is_from": "the Materials Project"}], "energy_above_that_mixture_meV_per_atom": 112}, "structure": {"cell": {"a": 7.525, "b": 14.823, "c": 7.502, "beta": 87.51}, "sites": [["Nb", "4e", 0.1448, 0.1227, 0.4646], ["B", "4e", 0.2229, 0.7261, 0.9917], ["B", "4e", 0.2229, 0.0287, 0.0894], ["B", "4e", 0.223, 0.5034, 0.2858], ["B", "4e", 0.3279, 0.6181, 0.4878], ["B", "4e", 0.5277, 0.7524, 0.9802], ["O", "4e", 0.0814, 0.665, -0.0073], ["O", "4e", 0.1893, 0.6871, 0.5222], ["O", "4e", 0.1691, 0.0531, 0.923], ["O", "4e", 0.1717, 0.0867, 0.231], ["O", "4e", 0.181, 0.0261, 0.6141], ["O", "4e", 0.3092, 0.5474, 0.6227], ["O", "4e", 0.3042, 0.5818, 0.3069], ["O", "4e", 0.3914, 0.692, 0.9609], ["O", "4e", 0.3021, 0.214, 0.5106], ["O", "4e", 0.5065, 0.6587, 0.4922]], "relaxed_in": "r²SCAN", "before_relaxation": {"source": "a calculated one from the Alexandria database", "space_group": "P2_1/c", "cell": {"a": 7.738, "b": 15.616, "c": 7.752, "beta": 90.12}, "sites": [["Nb", "4e", 0.1881, 0.1186, 0.4797], ["B", "4e", 0.1707, 0.7272, 0.9961], ["B", "4e", 0.2298, 0.0116, 0.1212], ["B", "4e", 0.2346, 0.5, 0.3202], ["B", "4e", 0.2998, 0.6286, 0.4933], ["B", "4e", 0.4727, 0.74, 0.9979], ["O", "4e", 0.0243, 0.6733, 0.001], ["O", "4e", 0.1499, 0.6878, 0.4996], ["O", "4e", 0.1938, 0.0491, 0.9632], ["O", "4e", 0.1991, 0.0627, 0.2682], ["O", "4e", 0.209, 0.0394, 0.658], ["O", "4e", 0.2887, 0.5685, 0.6409], ["O", "4e", 0.2929, 0.5806, 0.3275], ["O", "4e", 0.33, 0.6868, 0.9892], ["O", "4e", 0.365, 0.1985, 0.4963], ["O", "4e", 0.4664, 0.6745, 0.5021]]}}, "notes_on_the_results": {"notes": ["DFT reaches this structure both by itself and after a learned potential has taken the relaxation's first steps. No distortion of lower symmetry was looked for, except any that an order of spins or orbitals brings, so the crystal may be unstable against one.", "The crystal's relaxation moved far from the starting structure.", "Through its 4 O, Nb shares corners with 4 B. Through their 3 O, B1 to B3 and B5 each share corners with 1 Nb and 2 B (B–O–B 115 to 121°). Through its 4 O, B4 shares corners with 4 B (B–O–B 120 to 121°).", "No moments survive from a start with parallel spins.", "The band gap is direct, at Γ."]}, "run_times": {"relaxation_and_ground_state": ["The learned potential PET-MAD, first guess at the structure, which DFT may not use (64 atoms): 31 s on 4 vCPUs (Intel Xeon).", "r²SCAN single point, 3 runs (64 atoms): from 16 s to 32 s (both of those: 12 k-points, spin-polarised) on 16 vCPUs, summing to 65 s.", "r²SCAN relaxation, 2 runs (64 atoms): 14 s (12 k-points, 7 steps) and 16 s (8 k-points, 11 steps) on 16 vCPUs (AMD EPYC).", "r²SCAN single point with band energies, 2 runs (64 atoms, 12 k-points): 8 s (bands at 5 k-points) and 18 s (bands at 28 k-points) on 16 vCPUs (AMD EPYC).", "Together these used 34 vCPU-minutes."]}}